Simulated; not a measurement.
{"material": "Ni₂Ge on AlGaAs₂(110)", "family": "semiconductors under one contact", "design": {"semiconductor": "AlGaAs2", "face": "(110)", "contact": "Ni2Ge"}, "name": "Ni₂Ge on AlGaAs₂(110)", "semiconductor": "AlGaAs2", "semiconductor_face": "(110)", "contact": "Ni2Ge", "contact_structure": "Co₂Si type", "contact_space_group": "Pnma", "spin": "none, so any magnetic order is left out", "terminating_element": null, "segregated_element": null, "method": "Periodic cells of alternating semiconductor and contact, each with two interfaces and its own orientation of the contact, which takes the strain. The learned potential PET-MAD chose each cell's endings and arrangement. Our DFT code then relaxed all but the semiconductor's middle in r²SCAN (PAW, 480 eV). A barrier joins r²SCAN's Fermi level to the bulk's HSE06 band edges through the electrostatic potential in that middle, with spin–orbit coupling in the valence edge. It and the interface energy are means of the cell's two interfaces. The interface energy is against the bulk semiconductor and the strained contact, whose strain energy is the learned potential's, at the chemical potentials given, which are in the middle of any range that is left free, and against the pure element for any added atoms. That with no reservoir has each cell at the potentials that favour it least, of those that the two crystals allow with the difference between the two mixed elements held as given. A relaxation has settled once its forces are under 0.12 eV/Å and the next step promises under 0.03 eV, or once they are under 0.35 eV/Å and two steps have gained under 0.03 eV.", "check_against_measurements": {"summary": "The calculated electron barriers were compared with 84 published values, for cleanly laid metals and a few silicides on 16 semiconductors, and their difference between two semiconductors under one contact was 0.42 eV off (root mean square), or 0.38 eV without two partly finished cases. Diamond, SiC, GaN and ZnO were then set aside, as their barriers had been 0.6 to 1.2 eV off in separate checks of changing the contact, and on the other eleven it was 0.30 eV off, against 0.58 eV for predicting none, with barriers that were 0.16 eV too low on average, and nearly 0.4 eV on ZnS, ZnTe and CdTe. The difference between two contacts on one III–V crystal was worse than predicting none, and so was that between two nitrides or other such compounds on Si or Ge. On Ge, counting a later comparison, six of the seven contacts that were calculated under 0.35 eV measure 0.49 to 0.60. The ordered alloys, InAs, GaSb, AlSb, AlP, BP, BAs, BeTe, CdSe, the polar faces of CdS, compound contacts on any of these but Si and Ge, hole barriers, interface energies and the effect of changing the face are unchecked.", "properties": {"electron barrier": {"bar": "missed, with an error in a change of 0.42 eV, against a bar of 0.40 and 1.50 for predicting no change, once two partly finished cases are counted", "least_change_taken_as_resolved": "0.45 eV"}}, "failed": {"a barrier's change between two contacts on one III–V crystal": "an error in a change of 0.22 eV, against a bar of 0.40 and 0.17 for predicting no change", "a barrier's change between two nitrides or other such compounds on Si or Ge": "an error in a change of 0.36 eV, against a bar of 0.40 and 0.26 for predicting no change"}}, "notes": ["with one cell, the barrier is that of the arrangement found, and another search could give a different one", "arsenic's chemical potential is against its layers as r²SCAN relaxed them, which lie much further apart than in grey arsenic", "every interface is clean and at 0 K; the search lets the outer 3 to 4 Å of each crystal mix, which for a reactive metal can take up most or all of the contact, as that may be only 11 Å thick", "the search is short and can miss the lowest arrangement, and the barriers have no image lowering or band bending", "the k-mesh is shifted to leave out the zone's centre, so states at a band's very edge aren't sampled; a negative barrier means that the Fermi level lies in the band, and its size is rough", "VASP supplied the band edges' small steps from the k-mesh to the true extrema, and the spin–orbit shift", "the two mixed elements' chemical potentials differ as the energies of formation of AlAs and GaAs do, or as nearly as the contact allows", "AlGaAs₂ is an ordered crystal, which stands for the alloy with equal parts", "a parent compound's calculated gap is 0.2 to 0.4 eV too narrow, so this crystal's is probably narrower than the real alloy's"], "electron_barrier_eV": 0.78, "hole_barrier_eV": 0.96, "hse06_band_gap_eV": 1.74, "interface_energy_J_per_m2": 1.0, "interface_energy_with_no_reservoir_J_per_m2": 1.0, "values_are": "means over the cells", "cells_without_a_result": 0, "barrier_standard_error_eV": 0.14, "barrier_standard_error_is": "from the 0.14 eV by which such a contact's cells usually scatter", "chemical_potentials_against_the_elements_eV": {"Al": -0.79, "Ga": -0.45, "As": -0.45, "Ni": -0.19, "Ge": -0.39}, "cells": [{"contact_face": "(010)", "contact_strains_percent": [-3.3, -3.6], "area_angstrom2": 68.3, "formula": "Al21As39Ga18Ge32Ni64", "electron_barrier_eV": 0.78, "hole_barrier_eV": 0.96, "interface_energy_J_per_m2": 1.0, "k_mesh": [4, 4, 1], "largest_force_eV_per_angstrom": 0.04, "relaxation_settled": true, "thickest_mixed_layer_angstrom": 0.0, "contact_atoms": 96, "contact_atoms_over_3.6_angstrom_from_the_semiconductors": 72, "structure_from_the_learned_potential": {"lattice_angstrom": [[4.015, 5.667, 0.0], [-8.029, 5.667, 0.0], [2.32, 2.284, 42.367]], "species": ["Ni", "Ni", "Ni", "Ni", "Ni", "Ge", "Ni", "Ge", "Ni", "Ge", "Ge", "Ni", "Ge", "Ni", "Ni", "Ge", "Ni", "Ge", "Ni", "Ge", "Ni", "Ni", "Ni", "Ni", "Al", "As", "As", "Al", "Al", "As", "As", "As", "As", "Ga", "Ga", "Ga", "Al", "Al", "Al", "As", "As", "As", "Ga", "As", "Ga", "As", "Ga", "As", "Al", "Al", "Al", "As", "As", "As", "Ga", "As", "Ga", "As", "Ga", "As", "Al", "Al", "Al", "As", "As", "As", "Ga", "As", "Ga", "As", "Ga", "As", "Al", "Al", "Al", "As", "As", "As", "Ga", "As", "Ga", "As", "Ga", "As", "As", "As", "As", "Al", "Al", "Al", "Ga", "Ga", "Ga", "As", "As", "As", "As", "As", "Al", "Al", "Al", "As", "Ni", "Ni", "Ni", "Ni", "Ge", "Ni", "Ge", "Ni", "Ge", "Ni", "Ni", "Ge", "Ni", "Ge", "Ge", "Ge", "Ge", "Ni", "Ni", "Ni", "Ni", "Ni", "Ni", "Ni", "Ni", "Ni", "Ni", "Ni", "Ge", "Ge", "Ni", "Ni", "Ni", "Ni", "Ge", "Ge", "Ge", "Ge", "Ni", "Ni", "Ni", "Ni", "Ni", "Ni", "Ni", "Ni", "Ge", "Ge", "Ni", "Ni", "Ni", "Ni", "Ge", "Ge", "Ni", "Ni", "Ni", "Ni", "Ge", "Ge", "Ge", "Ge", "Ni", "Ni", "Ni", "Ni", "Ni", "Ni", "Ni", "Ni", "Ge", "Ge"], "cartesian_positions_angstrom": [[-2.103, 2.934, -16.543], [2.792, 5.567, -16.454], [-1.348, 8.237, -16.344], [-6.198, 5.922, -16.307], [0.198, 4.423, -16.22], [-4.142, 4.536, -16.134], [-1.976, 5.652, -16.195], [0.031, 1.849, -15.98], [-3.835, 7.225, -16.044], [0.521, 6.776, -15.955], [-3.479, 9.603, -15.93], [-5.842, 8.606, -15.951], [-1.652, 3.976, -14.524], [-1.7, 1.557, -14.365], [-1.735, 9.938, -14.337], [1.977, 4.841, -14.382], [0.239, 8.464, -14.233], [-1.92, 7.292, -14.24], [-3.82, 11.291, -14.176], [-5.682, 6.812, -14.129], [-3.518, 5.563, -14.044], [0.611, 3.006, -13.922], [-0.194, 5.639, -13.877], [-3.95, 8.403, -13.755], [-2.142, 2.574, -12.186], [-4.028, 4.298, -12.122], [-4.072, 10.162, -12.098], [-5.989, 8.554, -12.009], [-2.095, 8.658, -12.015], [-0.201, 4.194, -11.951], [-1.989, 7.108, -10.096], [-5.98, 7.108, -10.046], [1.99, 7.056, -10.049], [-3.984, 5.687, -10.047], [0.01, 5.658, -9.986], [-3.988, 11.396, -9.951], [-1.995, 8.478, -8.045], [-2.028, 2.822, -8.036], [-6.021, 8.5, -8.02], [-4.016, 4.245, -8.05], [-4.003, 9.894, -8.025], [-0.016, 4.219, -8.012], [-4.015, 5.667, -6.022], [-2.007, 7.089, -6.022], [4.015, 5.667, -6.022], [-6.022, 7.089, -6.022], [0.0, 5.667, -6.022], [-2.007, 1.422, -6.022], [-2.007, 8.5, -4.015], [2.007, 2.833, -4.015], [-2.007, 2.833, -4.015], [-4.015, 4.245, -4.015], [-4.015, 9.911, -4.015], [0.0, 4.245, -4.015], [-4.015, 5.667, -2.007], [-2.007, 7.089, -2.007], [4.015, 5.667, -2.007], [-6.022, 7.089, -2.007], [0.0, 5.667, -2.007], [-2.007, 1.422, -2.007], [-2.007, 8.5, 0.0], [-6.022, 8.5, 0.0], [-2.007, 2.833, 0.0], [-4.015, 4.245, 0.0], [-4.015, 9.911, 0.0], [0.0, 4.245, 0.0], [-4.015, 5.667, 2.007], [-2.007, 7.089, 2.007], [4.015, 5.667, 2.007], [-6.022, 7.089, 2.007], [0.0, 5.667, 2.007], [-2.007, 1.422, 2.007], [-2.007, 8.5, 4.015], [-6.022, 8.5, 4.015], [-2.007, 2.833, 4.015], [-4.015, 4.245, 4.015], [-4.015, 9.911, 4.015], [0.0, 4.245, 4.015], [-4.015, 5.667, 6.022], [-2.007, 7.089, 6.022], [4.015, 5.667, 6.022], [-6.022, 7.089, 6.022], [0.0, 5.667, 6.022], [-2.007, 1.422, 6.022], [-0.01, 4.219, 7.999], [-4.011, 4.252, 8.039], [-4.015, 9.889, 8.043], [-2.017, 2.824, 8.036], [-1.999, 8.497, 8.039], [-6.027, 8.481, 8.034], [-0.025, 5.708, 9.923], [-3.998, 5.712, 10.017], [-4.032, 11.326, 10.027], [2.0, 7.044, 10.039], [-6.032, 7.08, 10.064], [-2.007, 7.14, 10.093], [-0.164, 4.3, 11.917], [-3.854, 4.29, 12.015], [-6.084, 8.595, 11.973], [-1.856, 8.613, 12.074], [-2.003, 2.582, 12.156], [-3.904, 10.036, 12.181], [-0.526, 5.614, 13.897], [0.353, 2.886, 13.899], [-3.821, 5.494, 14.001], [-4.736, 8.669, 13.958], [-5.973, 6.712, 14.185], [3.856, 5.704, 14.188], [-2.395, 7.333, 14.286], [-0.256, 8.465, 14.206], [1.651, 4.796, 14.38], [-2.208, 9.938, 14.383], [1.886, 7.249, 14.356], [-1.972, 3.927, 14.524], [-4.198, 6.974, 16.021], [0.078, 6.776, 15.944], [-0.36, 1.816, 15.934], [-4.536, 4.554, 16.102], [-3.895, 9.68, 16.065], [-2.062, 5.709, 16.145], [2.0, 2.942, 16.142], [-0.109, 4.174, 16.193], [-6.629, 5.965, 16.393], [-1.888, 8.325, 16.406], [2.226, 5.693, 16.456], [-2.703, 3.031, 16.523], [2.063, 7.182, 18.412], [-1.946, 10.002, 18.301], [0.48, 2.255, 18.065], [-3.5, 5.03, 18.146], [1.766, 4.223, 18.22], [-2.243, 7.006, 18.269], [-0.037, 5.804, 18.087], [-4.046, 8.548, 18.084], [3.884, 5.455, 18.34], [-0.188, 8.286, 18.404], [-1.41, 3.899, 18.258], [-5.468, 6.706, 18.247], [-0.356, 1.48, 20.151], [-4.439, 4.312, 20.193], [0.121, 3.844, 20.134], [-3.908, 6.672, 20.134], [-1.661, 5.579, 20.147], [-5.708, 8.388, 20.076], [-2.383, 3.159, 20.293], [-6.363, 5.92, 20.331], [2.212, 5.306, 20.283], [-1.857, 8.151, 20.32], [0.402, 6.834, 20.184], [-3.654, 9.652, 20.156], [2.295, 7.026, 22.226], [-1.729, 9.855, 22.303], [0.772, 2.028, 22.074], [-3.279, 4.926, 22.106], [2.01, 4.001, 22.17], [-1.996, 6.86, 22.225], [0.211, 5.544, 22.08], [-3.78, 8.387, 22.099], [4.072, 5.274, 22.274], [0.068, 8.14, 22.243], [-1.245, 3.716, 22.209], [-5.21, 6.536, 22.261], [-0.164, 1.292, 24.133], [-4.182, 4.14, 24.161], [0.331, 3.658, 23.96], [-3.688, 6.528, 24.156], [-1.489, 5.403, 24.033], [-5.454, 8.244, 23.993], [-2.087, 2.958, 24.304], [-6.12, 5.794, 24.344], [2.392, 5.095, 24.225], [-1.608, 7.985, 24.245], [0.624, 6.688, 24.093], [-3.415, 9.528, 24.199]]}, "structure_relaxed_in_r2scan": {"lattice_angstrom": [[4.015, 5.667, 0.0], [-8.029, 5.667, 0.0], [2.286, 2.28, 42.363]], "species": ["Ni", "Ni", "Ni", "Ni", "Ni", "Ge", "Ni", "Ge", "Ni", "Ge", "Ge", "Ni", "Ge", "Ni", "Ni", "Ge", "Ni", "Ge", "Ni", "Ge", "Ni", "Ni", "Ni", "Ni", "Al", "As", "As", "Al", "Al", "As", "As", "As", "As", "Ga", "Ga", "Ga", "Al", "Al", "Al", "As", "As", "As", "Ga", "As", "Ga", "As", "Ga", "As", "Al", "Al", "Al", "As", "As", "As", "Ga", "As", "Ga", "As", "Ga", "As", "Al", "Al", "Al", "As", "As", "As", "Ga", "As", "Ga", "As", "Ga", "As", "Al", "Al", "Al", "As", "As", "As", "Ga", "As", "Ga", "As", "Ga", "As", "As", "As", "As", "Al", "Al", "Al", "Ga", "Ga", "Ga", "As", "As", "As", "As", "As", "Al", "Al", "Al", "As", "Ni", "Ni", "Ni", "Ni", "Ge", "Ni", "Ge", "Ni", "Ge", "Ni", "Ni", "Ge", "Ni", "Ge", "Ge", "Ge", "Ge", "Ni", "Ni", "Ni", "Ni", "Ni", "Ni", "Ni", "Ni", "Ni", "Ni", "Ni", "Ge", "Ge", "Ni", "Ni", "Ni", "Ni", "Ge", "Ge", "Ge", "Ge", "Ni", "Ni", "Ni", "Ni", "Ni", "Ni", "Ni", "Ni", "Ge", "Ge", "Ni", "Ni", "Ni", "Ni", "Ge", "Ge", "Ni", "Ni", "Ni", "Ni", "Ge", "Ge", "Ge", "Ge", "Ni", "Ni", "Ni", "Ni", "Ni", "Ni", "Ni", "Ni", "Ge", "Ge"], "cartesian_positions_angstrom": [[-2.125, 2.948, -16.558], [2.807, 5.573, -16.456], [-1.321, 8.292, -16.372], [-6.223, 5.916, -16.328], [0.192, 4.453, -16.218], [-4.131, 4.582, -16.086], [-1.966, 5.686, -16.175], [0.014, 1.859, -15.975], [-3.848, 7.253, -16.018], [0.508, 6.793, -15.919], [-3.489, 9.609, -15.897], [-5.881, 8.615, -16.016], [-1.641, 3.983, -14.539], [-1.698, 1.56, -14.361], [-1.744, 9.978, -14.31], [1.949, 4.833, -14.401], [0.232, 8.489, -14.193], [-1.922, 7.328, -14.286], [-3.841, 11.284, -14.126], [-5.669, 6.82, -14.167], [-3.49, 5.587, -13.986], [0.616, 2.972, -13.919], [-0.212, 5.645, -13.842], [-3.968, 8.433, -13.717], [-2.122, 2.556, -12.195], [-4.036, 4.256, -12.113], [-4.068, 10.142, -12.066], [-5.985, 8.543, -12.014], [-2.098, 8.624, -12.021], [-0.19, 4.164, -11.938], [-1.992, 7.097, -10.083], [-5.993, 7.099, -10.04], [1.986, 7.057, -10.035], [-3.993, 5.684, -10.058], [0.01, 5.654, -9.991], [-4.001, 11.397, -9.936], [-1.997, 8.482, -8.05], [-2.028, 2.826, -8.042], [-6.023, 8.503, -8.028], [-4.018, 4.252, -8.049], [-4.004, 9.897, -8.014], [-0.016, 4.226, -8.007], [-4.015, 5.667, -6.022], [-2.007, 7.089, -6.022], [4.015, 5.667, -6.022], [-6.022, 7.089, -6.022], [0.0, 5.667, -6.022], [-2.007, 1.422, -6.022], [-2.007, 8.5, -4.015], [2.007, 2.833, -4.015], [-2.007, 2.833, -4.015], [-4.015, 4.245, -4.015], [-4.015, 9.911, -4.015], [0.0, 4.245, -4.015], [-4.015, 5.667, -2.007], [-2.007, 7.089, -2.007], [4.015, 5.667, -2.007], [-6.022, 7.089, -2.007], [0.0, 5.667, -2.007], [-2.007, 1.422, -2.007], [-2.007, 8.5, 0.0], [-6.022, 8.5, 0.0], [-2.007, 2.833, 0.0], [-4.015, 4.245, 0.0], [-4.015, 9.911, 0.0], [0.0, 4.245, 0.0], [-4.015, 5.667, 2.007], [-2.007, 7.089, 2.007], [4.015, 5.667, 2.007], [-6.022, 7.089, 2.007], [0.0, 5.667, 2.007], [-2.007, 1.422, 2.007], [-2.007, 8.5, 4.015], [-6.022, 8.5, 4.015], [-2.007, 2.833, 4.015], [-4.015, 4.245, 4.015], [-4.015, 9.911, 4.015], [0.0, 4.245, 4.015], [-4.015, 5.667, 6.022], [-2.007, 7.089, 6.022], [4.015, 5.667, 6.022], [-6.022, 7.089, 6.022], [0.0, 5.667, 6.022], [-2.007, 1.422, 6.022], [-0.003, 4.223, 7.994], [-4.008, 4.259, 8.041], [-4.011, 9.897, 8.033], [-2.014, 2.828, 8.041], [-1.998, 8.505, 8.041], [-6.02, 8.486, 8.039], [-0.013, 5.71, 9.919], [-3.994, 5.706, 10.04], [-4.029, 11.321, 10.034], [2.012, 7.046, 10.024], [-6.03, 7.075, 10.055], [-2.0, 7.134, 10.075], [-0.149, 4.299, 11.904], [-3.853, 4.218, 12.007], [-6.078, 8.594, 11.969], [-1.872, 8.564, 12.095], [-1.962, 2.565, 12.164], [-3.892, 10.011, 12.17], [-0.541, 5.634, 13.856], [0.3, 2.842, 13.853], [-3.823, 5.503, 13.956], [-4.74, 8.689, 13.956], [-5.977, 6.72, 14.195], [3.844, 5.696, 14.154], [-2.409, 7.36, 14.315], [-0.226, 8.5, 14.217], [1.62, 4.773, 14.401], [-2.206, 9.943, 14.375], [1.89, 7.235, 14.348], [-1.967, 3.939, 14.54], [-4.194, 6.964, 16.0], [0.086, 6.776, 15.918], [-0.355, 1.808, 15.916], [-4.519, 4.566, 16.085], [-3.876, 9.667, 16.06], [-2.043, 5.716, 16.142], [2.013, 2.946, 16.159], [-0.104, 4.168, 16.161], [-6.629, 5.957, 16.398], [-1.846, 8.33, 16.428], [2.235, 5.685, 16.468], [-2.694, 3.026, 16.543], [2.068, 7.18, 18.415], [-1.938, 10.016, 18.312], [0.471, 2.256, 18.061], [-3.482, 5.021, 18.142], [1.772, 4.219, 18.231], [-2.24, 7.0, 18.266], [-0.027, 5.802, 18.075], [-4.033, 8.543, 18.086], [3.89, 5.452, 18.35], [-0.19, 8.278, 18.416], [-1.395, 3.902, 18.255], [-5.464, 6.716, 18.232], [-0.347, 1.484, 20.154], [-4.433, 4.311, 20.188], [0.127, 3.836, 20.129], [-3.904, 6.648, 20.118], [-1.634, 5.592, 20.154], [-5.688, 8.391, 20.074], [-2.39, 3.159, 20.278], [-6.365, 5.92, 20.318], [2.222, 5.32, 20.284], [-1.855, 8.161, 20.309], [0.411, 6.826, 20.193], [-3.648, 9.653, 20.153], [2.287, 7.067, 22.226], [-1.74, 9.881, 22.302], [0.769, 2.046, 22.078], [-3.281, 4.946, 22.099], [2.005, 4.012, 22.164], [-2.008, 6.89, 22.227], [0.219, 5.542, 22.103], [-3.802, 8.387, 22.09], [4.052, 5.28, 22.284], [0.04, 8.146, 22.247], [-1.257, 3.732, 22.199], [-5.232, 6.544, 22.251], [-0.182, 1.286, 24.131], [-4.195, 4.157, 24.157], [0.311, 3.654, 23.965], [-3.693, 6.545, 24.112], [-1.5, 5.418, 24.003], [-5.47, 8.257, 23.98], [-2.099, 2.982, 24.301], [-6.126, 5.797, 24.346], [2.368, 5.099, 24.223], [-1.609, 7.997, 24.269], [0.62, 6.715, 24.103], [-3.423, 9.526, 24.191]]}}], "run_times": ["structure search with the learned potential PET-MAD (174 atoms): 1,053 s on 16 vCPUs (AMD EPYC).", "r²SCAN relaxation in our DFT code (174 atoms): 285 s on 16 vCPUs (Intel Xeon).", "r²SCAN single point in our DFT code (174 atoms): 531 s on 60 vCPUs (AMD EPYC)."]}